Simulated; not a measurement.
{"formula": "K2V3Br8", "space_group": "C2/m", "property": "effective masses", "method": {"name": "r²SCAN+U+rVV10 without spin–orbit coupling or phonons, as the bare bands' conductivity masses, averaged over each edge's carriers at 300 K", "program": "The DFT code and BoltzTraP2 26.3.1"}, "notes": ["A carrier's mass is the harmonic mean over directions.", "The distance to the next band is the least at one k-point, among the states within 0.1 eV of the edge.", "A density-of-states mass is that of one band with both spins which would hold as many carriers.", "The moments are held in their order, which a real crystal may have lost at 300 K. Another order, even of nearly the same energy, can halve or double a heavy mass.", "Values are capped at 50 mₑ. A heavier mass is only rough, and the interpolation's noise can make it far too light.", "These masses can depend strongly on the U, and with the same U two codes differed by a quarter in one of our tests. Real carriers in such a crystal may hop as small polarons, which are left out.", "Coordinates of k are in the reciprocal axes of the conventional cell.", "The remaining notes are on the crystal's structure and ground state.", "In our tests on five chlorides and bromides, the gap in r²SCAN with a U was up to 1.5 eV too narrow.", "r²SCAN+U+rVV10 can choose the wrong magnetic order, or give one to a crystal that really has none."], "caution": "Some of these results are doubtful; see the notes after them.", "structure": {"cell": {"a": 15.612, "b": 7.746, "c": 6.791, "beta": 107.12}, "sites": [["K", "4i", 0.2588, 0, 0.8293], ["V", "2a", 0, 0, 0], ["V", "4h", 0, 0.2543, 0.5], ["Br", "4i", 0.0987, 0, 0.3962], ["Br", "4i", 0.3941, 0, 0.5604], ["Br", "8j", 0.0972, 0.2398, 0.8922]], "relaxed_in": "r²SCAN+U+rVV10 (U = 1 eV on V)", "starting_structure": "a calculated one from the Alexandria database"}, "values": {"electron_mass_mₑ": 3.9, "electron_masses_by_direction_mₑ": {"along b": 1.6, "at 9° from the normal to the ab plane": 10, "at 9° from a": 20}, "electron_density_of_states_mass_mₑ": 8.6, "effective_density_of_conduction_states_at_300_K_per_cm3": 6.4e+20, "conduction_bottom_at": "near k = (0.12, 0.54, 0.22)", "distance_to_the_next_conduction_band_of_its_spin_eV": 0.01, "distance_to_the_conduction_bottom_of_the_other_spin_eV": 0.0, "hole_mass_mₑ": 13, "hole_masses_by_direction_mₑ": {"along b": 4.6, "along c": "over 50", "normal to the bc plane": "over 50"}, "hole_density_of_states_mass_mₑ": 9.9, "effective_density_of_valence_states_at_300_K_per_cm3": 7.8e+20, "valence_top_at": "near k = (0.12, 0.54, 0.22)", "distance_to_the_next_valence_band_of_its_spin_eV": 0.03, "distance_to_the_valence_top_of_the_other_spin_eV": 0.14}, "ground_state": {"method": "r²SCAN+U+rVV10", "program": "dft", "energy_above_hull_meV_per_atom": 41, "magnetic_order": "ferrimagnetic", "kind_of_order_is_decided_in_this_method": false}, "notes_on_the_results": {"notes": ["Holes, whose edge lies at a point near k = (0.12, 0.54, 0.22): 4.58 mₑ along b, 130 along c and 860 normal to the bc plane, with a harmonic mean of 13.2. Their density-of-states mass, that of one band with both spins which would hold as many carriers as all their valleys do, is 9.86 mₑ. At the edge's own wavevector, the next band of its spin lies 0.16 eV lower. Among the states within 0.1 eV of the edge, that vertical distance falls to about 0.03 eV. The other spin's edge lies about 0.14 eV lower.", "The remaining notes are on the crystal's structure and ground state.", "In its magnetic order, a distortion shifts atoms by up to 0.01 Å, which is averaged out in the structure that is given."], "on_the_method": {"known_error": "We have no test on magnets or on bands as narrow as its electrons' and holes', whose masses depend strongly on the functional and the U, and whose real carriers often hop as small polarons."}}, "run_times": {"this_property": ["r²SCAN+U+rVV10 single point with band energies, 6 runs (13 atoms, 128 k-points, spin-polarised): from 39 s (bands at 2 k-points) to 2.7 min (bands at 320 k-points) on 16 vCPUs, summing to 8.6 min.", "BoltzTraP2, band interpolation and Boltzmann transport (13 atoms, 16 bands, 550 irreducible k-points): 6 s on 4 vCPUs (AMD EPYC).", "Together these used 2.3 vCPU-hours."]}}